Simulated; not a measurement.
{"formula": "PrDyO2(OH)2", "space_group": "Pm", "property": "relaxed structure and formation energy", "method": {"name": "r²SCAN", "program": "our DFT code", "known_error": "On compounds of trivalent lanthanides with 4f in the core in our tests, it missed measured volumes by 1.5% and five formation enthalpies by 0.1 eV per atom on average. Its competing phases and elements may have used any of our builds. Put on one zero, their energies agreed within 0.13 meV per atom in nine of ten, but about one magnetic run in fifty ended in another state."}, "notes": ["A learned potential took the relaxation's first steps, and DFT finished it. No distortion of lower symmetry was looked for, except any that an order of spins or orbitals brings, so the crystal may be unstable against one.", "The hull is built from a list of measured and predicted phases of these elements, in the same method. Most of those were relaxed by a learned potential and then loosely by DFT, which in a few left the potential's cell as it was.", "The formation energy leaves out zero-point energy, which matters with so much hydrogen.", "A label such as O1 counts that element's sites, in the structure's order.", "Our list of phases has no other structure of this formula, so none was compared.", "Pr and Dy are calculated as trivalent, with their 4f electrons held in the core, so those moments and levels are left out. Their PAW files are pslibrary's, regenerated with an added f projector that was set by agreement with VASP.", "Holding 4f in the core leaves false steps in formation energy from one lanthanide to the next. In our tests against measurement, and relative to La₂O₃, the sesquioxides in plain r²SCAN are bound too weakly by 0.4 eV for each Pr, 0.25 for Nd and 0.1 for Sm, and too strongly by up to 0.1 for Tb to Er and 0.2 for Tm. Gd's and Lu's, with 4f in the valence, are 0.15 and 0.2 too weak on that scale. The steps are smaller in alloys. The energy above the hull mostly cancels these steps. A frozen 4f shell overstates the lanthanides' contraction. In our r²SCAN tests against measured cells, insulators' volumes were typically 2% too large with Pr or Nd and 1 to 2% too small with Dy to Tm, against 0.5% too large with Y, La or Lu. Pr's filled 4f level can really lie above the anions' bands, and narrow the gap greatly. Pr₂O₃'s measured optical gap is 3.9 eV (quoted by Boust et al., arXiv:2110.00400), while in our test HSE06 gave 5.3 with Pr's 4f shell frozen.", "The gap in r²SCAN is usually too narrow, unless a real 4f level lies inside it."], "values": {"formation_energy_eV_per_atom": -2.788, "energy_above_hull_meV_per_atom": 13, "band_gap_eV": 4.37, "gap_is_direct": false, "least_direct_gap_eV": 4.48, "density_g_per_cm3": 6.4, "volume_Å3_per_atom": 11.97, "magnetic_order_without_4f_moments": "none", "dimensions_of_bonding": 3, "is_polar": true, "nearest_neighbours_Å": {"O–H": 0.96, "Dy–O": 2.28, "Pr–O": 2.36}, "neighbours": {"Pr": "7 O at 2.36 to 2.56 Å", "Dy": "7 O at 2.28 to 2.49 Å", "O1": "2 Dy at 2.28 Å and 2 Pr at 2.36 and 2.40 Å", "O2": "1 H at 0.96 Å, 2 Dy at 2.49 Å and 1 Pr at 2.50 Å", "O3": "2 Dy at 2.30 and 2.32 Å and 2 Pr at 2.39 Å", "O4": "1 H at 0.96 Å, 1 Dy at 2.35 Å and 2 Pr at 2.56 Å", "H1": "1 O at 0.96 Å, facing 2 O at 2.54 Å (O–H···O 119°)", "H2": "1 O at 0.96 Å, facing 2 O at 2.45 Å (O–H···O 127°)"}, "shortest_distances_of_other_pairs_Å": {"Pr–Dy": 3.63, "Pr–Pr": 3.75, "Dy–Dy": 3.75}, "lowest_mixture_of_other_formulas": [{"formula": "DyO(OH)", "space_group": "P2_1/m", "share_of_atoms": 0.5, "formation_energy_eV_per_atom": -2.897, "structure_is_by_analogy": true}, {"formula": "PrO(OH)", "space_group": "P2_1/m", "share_of_atoms": 0.5, "formation_energy_eV_per_atom": -2.704, "structure_is_by_analogy": true}], "energy_above_that_mixture_meV_per_atom": 13}, "structure": {"cell": {"a": 4.371, "b": 3.75, "c": 6.166, "beta": 108.65}, "sites": [["Pr", "1a", 0, 0, 0], ["Dy", "1b", 0.3326, 0.5, 0.6172], ["O", "1a", 0.4218, 0, 0.8391], ["O", "1a", 0.4282, 0, 0.3817], ["O", "1b", 0.8937, 0.5, 0.7474], ["O", "1b", 0.9227, 0.5, 0.2609], ["H", "1a", 0.6591, 0, 0.4168], ["H", "1b", 0.7064, 0.5, 0.2688]], "relaxed_in": "r²SCAN", "before_relaxation": {"source": "a calculated one from the Open Quantum Materials Database", "space_group": "Pm", "cell": {"a": 4.366, "b": 3.696, "c": 6.108, "beta": 109.14}, "sites": [["Pr", "1a", 0, 0, 0], ["Dy", "1b", 0.3277, 0.5, 0.6143], ["O", "1a", 0.4227, 0, 0.8428], ["O", "1a", 0.4309, 0, 0.3794], ["O", "1b", 0.8904, 0.5, 0.7424], ["O", "1b", 0.9094, 0.5, 0.2563], ["H", "1a", 0.6659, 0, 0.4211], ["H", "1b", 0.6859, 0.5, 0.2547]]}}, "notes_on_the_results": {"notes": ["Through its 7 O, Pr shares edges with 2 Pr and 6 Dy, and corners with 2 Pr. Through its 7 O, Dy shares edges with 6 Pr and 2 Dy, and corners with 2 Dy.", "The formation energy is relative to double hcp Pr, hcp Dy (taken without spin, though weak 5d moments would lower that metal by about 20 meV per atom in r²SCAN with 4f frozen), O₂ molecules and H₂ molecules.", "No moments survive from a start with parallel spins.", "The band gap is indirect, from the zone-boundary point k = (0, 0, 0.5) to Γ. The least direct gap lies at Γ. Here k is in the reciprocal axes of the conventional cell."]}, "run_times": {"relaxation_and_ground_state": ["The learned potential PET-OMat, first guess at the structure, which DFT may not use (8 atoms): 8 s on 4 vCPUs (AMD EPYC).", "Our DFT code, r²SCAN single point, 2 runs (8 atoms): 12 s (96 k-points, spin-polarised) and 16 s (400 k-points) on 4 vCPUs (Intel Xeon).", "Our DFT code, r²SCAN relaxation (8 atoms, 96 k-points, 7 steps): 14 s on 4 vCPUs (Intel Xeon).", "Our DFT code, r²SCAN single point with band energies, 2 runs (8 atoms, 90 k-points): 11 s (bands at 20 k-points) and 14 s (bands at 198 k-points) on 4 vCPUs (Intel Xeon).", "Together these used 5.0 vCPU-minutes."]}}